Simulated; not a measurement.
{"material": "amorphous SiO₂/largely crystalline HfO₂ with an oxide layer of 50% Mo and 50% P", "family": "dipole layers between amorphous silica and largely crystalline hafnia", "design": {"dopant": "Mo", "codopant": "P", "share": 50}, "added_cations_1e14_per_cm2": {"Mo": 3.63, "P": 3.63}, "method": "Learned potentials made this structure. NEP89 quenched the two films, and PET-MAD relaxed them, and then, with every mass set to 25 u, melted the middle of the stack at 5000 K, held it at 3200 K for 4.5 ps, cooled it to 1400 K in 9 ps and then to 100 K, and relaxed it. r²SCAN at 500 eV (PAW, Γ point, dipole correction) then relaxed it for up to 12 steps, towards 0.12 eV/Å. Atoms tagged 0 stayed where the potentials put them, and those tagged 2 moved as one body. The undoped stacks' and crystalline oxides' values were calculated beforehand in the DFT code, with the same PAW files. A threshold shift is the vacuum step of a blank, which is the same stack with a layer of HfO₂, less this stack's. In trials with P alone, no chain of bonds joined the silica to the hafnia in 3 of 16 cells. The shift of such a cell is that of two separate faces with the oxide between them, and not of a bonded gate stack.", "check_against_measurements": "This method missed its check: for six elements, differences between mean shifts were 0.32 V off, where 0.25 was allowed and predicting no change gives 0.44. That supports a large change's direction, and not its size. The other quantities are unchecked. No measured shift was compared for Mo. No measured shift was compared for P.", "limits": "There is no silicon channel, gate metal or fixed charge, and the layer was put at the interface by hand. The potentials have no explicit long-range electrostatics. PET-MAD's energies favour large dipoles more than r²SCAN's do, so it probably exaggerates differences between layers. The slab's free faces can set its gap. The melt's height is fixed by an assumed volume for each oxide, which the added thickness mostly repeats.", "note": "This is one small glass. Its step scatters from glass to glass by 0.6 to 1.2 V, depending on the layer, so only the mean of many is a prediction. A state's shares are as the DFT code divides it among the atoms, and another division would give other shares.", "zero_of_the_shifts": "The blank only adds HfO₂ to HfO₂, which should shift nothing, yet its vacuum step lies 0.26 ± 0.05 V from that of the stack with no layer, for an unknown cause. So the zero of these shifts is unsure by about that much, and those from the blank were mostly more negative than the measured ones.", "threshold_shift_of_all_cells_V": {"mean": -0.335, "standard_error": 0.084, "cells": 124, "mean_from_the_stack_with_no_layer": -0.061}, "r2SCAN": {"vacuum_step_hafnia_less_silica_eV": -1.202, "slab_gap_eV": 2.33, "highest_filled_state_shares": {"O": 0.95, "Si": 0.0, "Hf": 0.05, "P": 0.0, "Mo": 0.0}, "lowest_empty_state_shares": {"O": 0.41, "Si": 0.01, "Hf": 0.0, "P": 0.0, "Mo": 0.57}, "threshold_shift_V": -0.167, "largest_force_left_eV_per_angstrom": 0.077, "dopants": {"Mo": {"effective_coordination_number": 3.83, "oxygen_bond_angstrom": 1.776, "share_of_its_oxygens_on_Si": 0.41, "share_of_its_oxygens_on_Hf": 0.18}, "P": {"effective_coordination_number": 3.94, "oxygen_bond_angstrom": 1.533, "share_of_its_oxygens_on_Si": 0.07, "share_of_its_oxygens_on_Hf": 0.73}}, "Si_O_Si_bridges": 41, "oxygens_on_one_Si": 15, "O_O_bonds": 0}, "structure_from_the_learned_potentials": {"cell_angstrom": [10.5, 10.5, 31.0], "elements": "O O Si O O O O Si Si O O Si O O O Si O O Si Si Si O O Si O O O Si O O Si Si O O O O O Si Si O O O Si Si O O Si O O Si O O O O O O O O O Si O Si Si O O O O Si Si O O Si Hf O O O Hf Hf O O O Hf O Hf O Hf Hf O O Hf Hf O O O O Hf O O O O Hf Hf O Hf Hf O O O O O O O O O Hf Hf Hf Hf O O O O O Hf O O Hf O O O O Hf O O O Hf Hf O O O Hf O O O O O O O O O O O O P Mo O O O O O Mo O P O Mo P O O O O P O O Mo", "tags": "100010111010110001101101111100110011101101010001000101011110010100001000112212121111212222222122211212122112112211121222122111111112122211221221111111111111111111111111111111", "positions_angstrom": [[4.073, 0.167, 19.417], [0.514, 7.755, 8.26], [7.578, 5.099, 6.298], [5.448, 2.96, 7.652], [3.299, 9.797, 13.398], [6.96, 9.418, 6.081], [2.652, 2.982, 12.454], [10.033, 3.536, 16.06], [2.825, 0.445, 9.761], [1.35, 4.02, 5.714], [7.415, 0.043, 17.279], [0.034, 3.964, 6.698], [1.622, 1.342, 10.396], [7.84, 7.628, 11.445], [3.249, 5.728, 5.944], [6.077, 6.374, 8.552], [7.47, 6.648, 5.724], [10.098, 5.9, 10.141], [1.396, 2.176, 11.765], [3.808, 7.034, 6.708], [7.6, 3.228, 11.503], [8.67, 4.357, 11.332], [5.039, 7.69, 5.88], [2.174, 0.303, 13.983], [0.281, 3.315, 11.548], [1.147, 0.971, 12.898], [7.566, 2.169, 10.266], [5.173, 4.87, 10.908], [6.71, 7.757, 7.985], [0.316, 5.029, 7.89], [7.848, 0.733, 9.541], [3.882, 9.132, 12.015], [4.504, 6.445, 8.082], [2.979, 3.756, 7.785], [0.297, 3.54, 17.468], [3.716, 10.293, 10.922], [6.418, 0.937, 15.021], [4.164, 3.02, 8.609], [10.258, 4.95, 11.506], [8.79, 2.368, 16.067], [4.05, 3.232, 5.461], [2.085, 6.258, 9.628], [5.555, 2.891, 6.046], [8.263, 7.013, 18.462], [9.461, 0.794, 8.892], [3.743, 1.508, 9.018], [9.966, 0.881, 7.363], [7.558, 10.129, 10.694], [0.534, 10.145, 7.05], [2.902, 4.169, 6.194], [2.411, 9.718, 8.79], [6.025, 6.015, 10.116], [6.595, 4.036, 5.534], [6.165, 3.95, 11.805], [0.008, 2.388, 7.086], [8.032, 9.271, 13.182], [10.474, 8.431, 11.841], [3.938, 5.56, 11.664], [2.965, 7.848, 11.648], [0.559, 6.25, 8.901], [9.084, 4.483, 6.133], [7.103, 9.063, 11.834], [1.488, 8.949, 7.704], [4.482, 3.834, 9.912], [8.576, 0.774, 6.553], [6.12, 1.372, 5.871], [6.996, 5.216, 7.834], [7.029, 0.372, 6.807], [2.541, 6.306, 11.208], [2.605, 8.134, 6.818], [6.599, 0.377, 8.432], [6.583, 7.89, 6.361], [0.803, 2.03, 19.376], [2.853, 9.186, 21.912], [6.438, 5.582, 25.53], [1.52, 0.334, 23.724], [3.483, 4.002, 20.952], [2.63, 9.081, 24.006], [8.887, 0.204, 19.983], [9.296, 3.832, 23.526], [5.439, 3.313, 21.078], [8.481, 1.321, 18.427], [1.144, 0.147, 20.191], [9.353, 3.82, 21.357], [3.996, 2.084, 25.495], [2.425, 3.388, 14.329], [0.044, 0.33, 25.112], [4.05, 0.334, 23.53], [9.245, 2.083, 25.486], [2.633, 2.084, 24.015], [7.88, 5.581, 24.003], [9.243, 5.586, 25.482], [6.44, 9.077, 25.531], [2.944, 2.07, 21.694], [1.187, 2.082, 25.539], [5.295, 0.328, 25.116], [4.047, 3.831, 23.531], [8.338, 9.06, 21.936], [0.238, 8.519, 16.879], [6.766, 3.829, 23.724], [0.452, 9.215, 18.826], [5.294, 7.329, 25.109], [9.173, 5.704, 18.173], [5.294, 3.83, 25.116], [7.882, 2.081, 24.008], [1.319, 7.232, 19.24], [2.677, 5.622, 21.827], [1.517, 3.832, 23.725], [7.715, 2.409, 21.718], [0.328, 8.52, 21.275], [9.294, 7.33, 23.519], [6.766, 0.33, 23.721], [6.8, 2.058, 19.386], [3.796, 6.753, 16.938], [9.113, 7.292, 21.404], [0.042, 3.832, 25.114], [4.943, 6.606, 18.693], [2.63, 5.583, 24.009], [1.186, 5.584, 25.533], [9.298, 0.335, 23.524], [4.203, 4.928, 19.378], [4.044, 7.329, 23.525], [6.439, 2.078, 25.535], [3.841, 0.351, 21.401], [0.007, 2.071, 21.479], [2.32, 9.62, 17.978], [9.981, 10.492, 21.57], [5.528, 8.602, 17.949], [6.37, 3.596, 14.863], [8.146, 5.528, 21.895], [10.339, 5.529, 20.72], [0.042, 7.331, 25.106], [3.967, 7.593, 20.038], [1.513, 7.332, 23.714], [3.997, 9.079, 25.481], [7.88, 9.08, 24.001], [0.555, 5.292, 18.76], [8.044, 7.611, 16.924], [6.764, 7.331, 23.714], [1.188, 9.078, 25.531], [2.298, 7.447, 21.028], [9.246, 9.082, 25.476], [3.995, 5.584, 25.486], [5.791, 0.854, 21.342], [1.343, 5.553, 12.0], [2.52, 1.658, 18.198], [7.874, 2.316, 12.911], [9.607, 5.977, 12.775], [7.398, 6.671, 14.289], [0.553, 3.346, 14.824], [9.376, 2.998, 19.445], [2.812, 1.526, 14.842], [10.368, 0.694, 18.011], [6.412, 2.172, 20.862], [9.232, 7.745, 12.719], [1.245, 9.866, 15.005], [10.129, 7.972, 14.57], [6.375, 5.53, 16.644], [4.262, 0.342, 16.943], [5.861, 8.88, 15.311], [5.849, 9.776, 16.724], [5.505, 8.9, 12.085], [3.243, 0.323, 18.139], [9.153, 8.031, 19.352], [7.778, 6.109, 15.844], [2.617, 6.277, 16.134], [9.12, 4.836, 15.604], [6.905, 6.675, 19.243], [2.023, 7.536, 15.317], [1.476, 5.77, 16.974], [0.736, 8.483, 15.459], [1.712, 3.833, 19.783], [3.019, 5.216, 15.097], [7.403, 2.284, 14.681]]}, "structure_after_r2SCAN": {"cell_angstrom": [10.5, 10.5, 31.0], "elements": "O O Si O O O O Si Si O O Si O O O Si O O Si Si Si O O Si O O O Si O O Si Si O O O O O Si Si O O O Si Si O O Si O O Si O O O O O O O O O Si O Si Si O O O O Si Si O O Si Hf O O O Hf Hf O O O Hf O Hf O Hf Hf O O Hf Hf O O O O Hf O O O O Hf Hf O Hf Hf O O O O O O O O O Hf Hf Hf Hf O O O O O Hf O O Hf O O O O Hf O O O Hf Hf O O O Hf O O O O O O O O O O O O P Mo O O O O O Mo O P O Mo P O O O O P O O Mo", "tags": "100010111010110001101101111100110011101101010001000101011110010100001000112212121111212222222122211212122112112211121222122111111112122211221221111111111111111111111111111111", "positions_angstrom": [[4.092, 0.263, 19.147], [0.514, 7.755, 8.26], [7.578, 5.099, 6.298], [5.448, 2.96, 7.652], [3.255, 10.018, 13.418], [6.96, 9.418, 6.081], [2.644, 3.024, 12.055], [10.033, 3.781, 15.834], [2.761, 0.477, 9.722], [1.35, 4.02, 5.714], [7.401, 0.23, 17.027], [0.034, 3.964, 6.698], [1.48, 1.372, 10.175], [7.769, 7.764, 11.383], [3.249, 5.728, 5.944], [6.077, 6.374, 8.552], [7.47, 6.648, 5.724], [10.094, 5.918, 10.144], [1.326, 2.228, 11.537], [3.808, 7.034, 6.708], [7.568, 3.266, 11.436], [8.59, 4.457, 11.426], [5.039, 7.69, 5.88], [2.14, 0.62, 13.88], [0.202, 3.387, 11.434], [1.086, 1.079, 12.709], [7.601, 2.283, 10.145], [5.147, 4.896, 10.898], [6.71, 7.757, 7.985], [0.316, 5.029, 7.89], [7.846, 0.787, 9.517], [3.804, 9.249, 12.078], [4.504, 6.445, 8.082], [2.979, 3.756, 7.785], [0.332, 3.703, 17.209], [3.562, 10.358, 10.952], [6.205, 1.397, 14.977], [4.164, 3.02, 8.609], [10.183, 5.007, 11.518], [8.848, 2.512, 15.826], [4.05, 3.232, 5.461], [2.053, 6.289, 9.719], [5.555, 2.891, 6.046], [8.254, 7.072, 18.21], [9.461, 0.794, 8.892], [3.743, 1.508, 9.018], [9.966, 0.881, 7.363], [7.497, 10.272, 10.722], [0.534, 10.145, 7.05], [2.902, 4.169, 6.194], [2.411, 9.718, 8.79], [6.013, 6.037, 10.123], [6.595, 4.036, 5.534], [6.118, 3.934, 11.77], [0.008, 2.388, 7.086], [8.028, 9.374, 13.115], [10.417, 8.528, 11.501], [3.93, 5.581, 11.705], [2.935, 7.892, 11.778], [0.559, 6.25, 8.901], [9.084, 4.483, 6.133], [7.032, 9.178, 11.83], [1.488, 8.949, 7.704], [4.46, 3.894, 9.876], [8.576, 0.774, 6.553], [6.12, 1.372, 5.871], [6.996, 5.216, 7.834], [7.029, 0.372, 6.807], [2.531, 6.356, 11.29], [2.605, 8.134, 6.818], [6.599, 0.377, 8.432], [6.583, 7.89, 6.361], [0.825, 2.162, 19.162], [2.842, 9.314, 21.654], [6.43, 5.716, 25.268], [1.511, 0.468, 23.462], [3.49, 4.136, 20.699], [2.622, 9.215, 23.744], [8.91, 0.314, 19.736], [9.288, 3.966, 23.264], [5.444, 3.451, 20.835], [8.5, 1.462, 18.217], [1.154, 0.284, 19.972], [9.369, 3.98, 21.106], [3.988, 2.218, 25.232], [2.253, 3.826, 13.817], [0.036, 0.464, 24.849], [4.041, 0.468, 23.268], [9.236, 2.217, 25.223], [2.625, 2.217, 23.753], [7.872, 5.715, 23.74], [9.235, 5.72, 25.219], [6.431, 9.211, 25.268], [2.94, 2.189, 21.408], [1.179, 2.216, 25.276], [5.286, 0.462, 24.853], [4.038, 3.965, 23.269], [8.345, 9.187, 21.679], [0.126, 8.73, 16.651], [6.757, 3.963, 23.461], [0.414, 9.355, 18.618], [5.285, 7.463, 24.846], [9.178, 5.759, 18.158], [5.286, 3.964, 24.854], [7.874, 2.215, 23.746], [1.325, 7.365, 18.985], [2.713, 5.753, 21.578], [1.508, 3.966, 23.463], [7.711, 2.536, 21.472], [0.312, 8.663, 20.971], [9.286, 7.464, 23.257], [6.758, 0.464, 23.459], [6.807, 2.2, 19.146], [3.649, 6.932, 16.747], [9.105, 7.428, 21.122], [0.033, 3.965, 24.852], [4.933, 6.695, 18.4], [2.622, 5.717, 23.746], [1.178, 5.718, 25.27], [9.29, 0.469, 23.261], [4.187, 5.04, 19.112], [4.036, 7.463, 23.262], [6.431, 2.212, 25.272], [3.833, 0.47, 21.133], [0.0, 2.204, 21.246], [2.278, 9.751, 17.752], [9.993, 10.631, 21.333], [5.544, 8.699, 17.611], [6.731, 4.036, 14.696], [8.144, 5.663, 21.619], [10.42, 5.672, 20.566], [0.033, 7.465, 24.844], [3.965, 7.716, 19.758], [1.505, 7.466, 23.452], [3.988, 9.213, 25.219], [7.872, 9.214, 23.738], [0.594, 5.446, 18.544], [8.017, 7.475, 16.617], [6.756, 7.465, 23.451], [1.18, 9.212, 25.268], [2.328, 7.569, 20.764], [9.237, 9.216, 25.214], [3.986, 5.718, 25.224], [5.779, 0.993, 21.088], [1.375, 5.513, 12.127], [2.523, 1.785, 17.989], [7.847, 2.287, 12.786], [9.607, 6.141, 12.729], [7.019, 6.731, 14.114], [0.432, 3.688, 14.493], [9.398, 3.121, 19.208], [2.686, 1.998, 14.546], [10.376, 0.852, 17.796], [6.41, 2.307, 20.617], [9.259, 7.915, 12.539], [1.222, 10.231, 14.962], [10.188, 8.356, 14.252], [6.052, 5.675, 16.607], [4.185, 0.454, 16.664], [5.921, 9.208, 15.003], [5.83, 9.973, 16.487], [5.435, 9.036, 12.087], [3.218, 0.439, 17.9], [9.114, 8.175, 19.039], [7.427, 6.037, 15.595], [2.494, 6.526, 15.883], [9.023, 5.046, 15.56], [6.881, 6.818, 18.996], [1.982, 7.854, 15.116], [1.308, 6.008, 16.653], [0.711, 8.806, 15.27], [1.719, 3.975, 19.55], [2.904, 5.524, 14.79], [7.434, 2.487, 14.553]]}, "run_times": ["melt and quench of 2 cells with the learned potential PET-MAD, 64 runs (174 atoms): 2,265 to 5,448 s each on 4 vCPUs (AMD EPYC, Intel Xeon).", "r²SCAN relaxation, 127 runs (174 atoms): 117 to 1,138 s each on 16 vCPUs (AMD EPYC, Intel Xeon).", "HSE06 single point, 4 runs (174 atoms): 547 to 857 s each on 16 vCPUs (AMD EPYC)."]}